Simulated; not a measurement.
{"formula": "GeOF2", "space_group": "Pnna", "property": "electronic permittivity and Born charges", "method": {"name": "HSE06 perturbation theory, with the ions held, on the structure from r²SCAN+rVV10", "program": "dft", "known_error": "In our tests of HSE06 on 19 crystals without moments, the electronic permittivity was typically 2% from the measured one, and at worst 35% too low."}, "notes": ["The indices and the reflectance, at normal incidence, hold well below the gap and above the vibrations, and the polarisability is by Clausius and Mossotti's relation. A single permittivity is a mean over directions, and the single index and the reflectance follow from the mean electronic permittivity. The principal indices are listed lowest first, and the birefringence is their spread.", "Tensors have x along a and y in the plane of a and b, and a Born tensor is that of the atom at its site's listed position, with a row for each direction of the field.", "The structure's stability wasn't tested in HSE06.", "The remaining notes are on the crystal's structure and ground state.", "The gap of a halide in r²SCAN+rVV10 is typically 25 to 35% too narrow, by our tests."], "caution": "The crystal's structure or ground state is in some doubt; see the notes after the results.", "values": {"electronic_permittivity": 2.16, "refractive_index": 1.47, "principal_refractive_indices": [1.442, 1.458, 1.504], "birefringence": 0.063, "reflectance_below_the_gap": 0.036, "electronic_polarisability_Å3_per_formula_unit": 3.77, "electronic_permittivity_tensor": [[2.08, 0, 0], [0, 2.26, 0], [0, 0, 2.13]], "born_charges_e": [{"site": "Ge", "mean": 3.06, "tensor": [[2.65, 0.07, 0], [-0.49, 3.45, 0], [0, 0, 3.08]]}, {"site": "O", "mean": -1.4, "tensor": [[-0.99, 0, 0], [0, -1.95, -0.73], [0, -0.51, -1.26]]}, {"site": "F", "mean": -0.83, "tensor": [[-0.83, 0.15, 0.24], [0.08, -0.75, -0.09], [0.25, -0.16, -0.91]]}]}, "structure": {"cell": {"a": 4.256, "b": 4.55, "c": 11.732}, "sites": [["Ge", "4c", 0.25, 0, 0.1655], ["O", "4d", 0.0433, 0.25, 0.25], ["F", "8e", -0.0048, 0.6994, 0.4148]], "relaxed_in": "r²SCAN+rVV10", "starting_structure": "a calculated one from the Alexandria database"}, "ground_state": {"method": "r²SCAN+rVV10", "program": "dft", "energy_above_hull_meV_per_atom": 91, "magnetic_order": "none"}, "notes_on_the_results": {"notes": ["The remaining notes are on the crystal's structure and ground state.", "Another structure of this formula, one from our own calculations in space group P2_1/c, whose strongest bonds, judged by their lengths, form layers, lies 82 meV per atom below the crystal."]}, "run_times": {"this_property": ["HSE06 single point (16 atoms, 12 k-points): 33 s on 16 vCPUs (Intel Xeon).", "HSE06 DFPT permittivity and Born charges with their ground state (16 atoms, 12 k-points, further k-points of its own for the field's response): 45 s on 16 vCPUs (Intel Xeon).", "Together these used 21 vCPU-minutes."]}}